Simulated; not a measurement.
{"formula": "Tl4PbTe3", "space_group": "I4/mcm", "property": "relaxed structure and ground state", "method": {"name": "B3LYP", "program": "dft", "in_general": "The crystal is relaxed with density functional theory in a plane-wave PAW code, using B3LYP, a hybrid functional that was fitted to molecules, with a fifth of exact exchange, with spin. DFT starts from a learned potential's guess (PET-MAD or PET-OMat) where that lies near the starting structure, and from the starting structure too where the guess goes far. A few collinear magnetic orders are tried wherever a moment survives, and the relaxation keeps the starting symmetry unless such an order lowers it. All this is at 0 K, for perfectly ordered crystals, without zero-point energy, spin–orbit coupling, a Hubbard U or long-range dispersion forces. Here r²SCAN relaxes each crystal first and searches its magnetic orders. B3LYP then relaxes it again on a coarser k-mesh, and its energy is corrected to the usual mesh by the change that r²SCAN shows between the two. In HSE06, where we tested it, that leaves an error of about 2 meV per atom in an insulator, and up to 20 in a metal. Where both functionals give a crystal no moments and a gap of over 0.15 eV, and r²SCAN shows that the coarser mesh displaces its structure, that is corrected in the same way.", "caveats": ["Spin–orbit coupling, which is left out, may narrow or close this gap. In our tests on 186 insulators with lead, pooled over methods from PBE and r²SCAN to hybrids and G₀W₀, it took 0.3 eV off the gap in the median, and up to 1.4."]}, "values": {"volume_Å3_per_atom": 36.95, "density_g_per_cm3": 7.91, "formation_energy_eV_per_atom": -0.418, "band_gap_eV": 1.11, "least_direct_gap_eV": 1.11, "magnetic_order": "none"}, "structure": {"cell": {"a": 9.2, "c": 13.969}, "sites": [["Tl", "16l", 0.1467, 0.6467, 0.1554], ["Pb", "4c", 0, 0, 0], ["Te", "4a", 0, 0, 0.25], ["Te", "8h", 0.3295, 0.8295, 0]], "relaxed_in": "B3LYP", "starting_structure": "a measured one from the Crystallography Open Database", "before_relaxation": {"space_group": "I4/mcm", "cell": {"a": 8.849, "c": 13.059}, "sites": [["Tl", "16l", 0.1476, 0.6476, 0.162], ["Pb", "4c", 0, 0, 0], ["Te", "4a", 0, 0, 0.25], ["Te", "8h", 0.336, 0.836, 0]]}}, "measured": ["Measured at an unlisted temperature: a = 8.849 Å and c = 13.059 Å (Inorganic Materials (USSR) 24, 1265, 1988; COD 1539243). The relaxed volume is 15.6% larger. In the measured cell, the relaxed fractional coordinates put every atom within 0.09 Å of its measured place."], "notes_on_the_results": {"notes": ["Relaxed Tl₄PbTe₃: space group I4/mcm, 16 atoms in the primitive cell, 36.95 Å³ per atom, 7.91 g/cm³", "Neighbours: Tl has 5 Te (1 at 3.22, 2 at 3.64 and 2 at 3.76 Å) and 4 Tl (1 at 3.77, 2 at 3.78 and 1 at 3.82 Å). Pb has 6 Te (4 at 3.41 and 2 at 3.49 Å) [PbTe₆ octahedron]. Te1 has 2 Pb at 3.49 Å and 8 Tl at 3.76 Å. Te2 has 6 Tl (2 at 3.22 and 4 at 3.64 Å) and 2 Pb at 3.41 Å.", "Formation energy: −0.418 eV per atom, from hcp Tl (space group P6_3/mmc), fcc Pb (space group Fm-3m) and trigonal Te (space group P3_121).", "Magnetism: no moments.", "r²SCAN had relaxed the crystal to 33.39 Å³ per atom.", "Band gap (B3LYP): 1.11 eV, direct, at Γ. Spin–orbit coupling, which is left out, may narrow or close this gap. In our tests on 186 insulators with lead, pooled over methods from PBE and r²SCAN to hybrids and G₀W₀, it took 0.3 eV off the gap in the median, and up to 1.4. On this structure r²SCAN's gap is 0.57 eV, and direct."]}, "run_times": {"this_calculation": ["r²SCAN single point, 3 runs (16 atoms): from 8 s (16 k-points) to 15 s (4×4×4 k-mesh) on 4 vCPUs, summing to 34 s.", "r²SCAN relaxation, 2 runs (16 atoms, 75 k-points): 6 s (2 steps) and 17 s (5 steps) on 16 vCPUs (AMD EPYC).", "B3LYP relaxation (16 atoms, 16 k-points, 5 steps): 2.0 min on 16 vCPUs (Intel Xeon).", "r²SCAN single point with band energies (16 atoms, 4×4×4 k-mesh, bands at 42 k-points): 12 s on 16 vCPUs (AMD EPYC).", "r²SCAN single point with band energies (16 atoms, 4×4×4 k-mesh, bands at 3 k-points): 21 s on 4 vCPUs (Intel Xeon).", "B3LYP single point (16 atoms, 3×3×3 k-mesh): 36 s on 16 vCPUs (AMD EPYC).", "B3LYP single point with band energies (16 atoms, 3×3×3 k-mesh, bands at 3 k-points): 97 s on 16 vCPUs (Intel Xeon).", "Together these used 80 vCPU-minutes."]}}